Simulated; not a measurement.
{"formula": "Ir2Si", "space_group": "Pnma", "property": "phonon-limited electrical resistivity", "method": {"name": "Harmonic phonons and their coupling to the electrons by linear response in r²SCAN, without spin–orbit coupling, and then the Boltzmann equation, whose result our own script scales to the converged plasma energy", "program": "dft", "known_error": "In our tests it gave 0.35 to 1.6 times the measured resistivities of 37 compounds, and typically 0.85 times."}, "notes": ["The mesh of phonons stands for a supercell 11 Å wide. The electrons' smearing of 0.4 eV, with which the phonons were calculated, can hide a weak charge-density wave. For the sums over the Fermi surface, the phonons and their coupling were interpolated onto a much denser mesh.", "The resistivity that is given without an axis is the inverse of the conductivity's mean over directions, the mean free path is a mean too, and the plasma energy a root mean square.", "The mean free path isn't scaled to the converged plasma energy, and its convergence with the mesh for the Fermi surface wasn't checked. With an eighth of the points on the mesh for the Fermi surface, the resistivity comes out within 1%, and the wire's differs by under 1%. The full mesh's density of states is within 3% of the converged one. The phonons' own mesh wasn't refined. At q = (0, 0, 0.5), q = (0, 0.5, 0.5), q = (0.5, 0, 0.5) and q = (0.5, 0.5, 0.5) in the reciprocal axes of the cell that is given, where a distortion would double the primitive cell, the phonons are merely interpolated, so an instability there could be missed.", "Spin–orbit coupling is left out, which may matter with Ir.", "In our tests on 20 superconductors, λ in r²SCAN was typically 1.5 times the value inferred from experiment.", "The remaining notes are on the crystal's structure and ground state.", "A real form can lie above another if it is made at high pressure or temperature. DFT can also misrank two forms, as r²SCAN puts rutile above anatase, and hcp Co above bcc."], "caution": "The crystal's structure or ground state is in some doubt; see the notes after the results.", "values": {"resistivity_300K_microohm_cm": 46, "resistivity_by_axis_300K_microohm_cm": {"a": 39, "b": 47, "c": 56}, "resistivity_rise_300K_percent_per_K": 0.36, "resistivity_77K_microohm_cm": 7.7, "resistivity_of_8nm_wire_along_best_of_three_axes_300K_microohm_cm": 60, "current_weighted_mean_free_path_300K_nm": 4.5, "drude_lifetime_300K_fs": 9.9, "electronic_thermal_conductivity_by_wiedemann_franz_300K_W_per_m_K": 16, "plasma_energy_eV": 3.3, "plasma_energy_by_axis_eV": {"a": 3.5, "b": 3.4, "c": 2.9}, "root_mean_square_fermi_speed_1e6_m_per_s": 0.35, "states_of_both_spins_at_fermi_level_per_eV_per_atom": 0.44, "electron_phonon_coupling_lambda": 0.47, "transport_electron_phonon_coupling": 0.44, "phonon_energy_below_which_half_of_the_transport_coupling_lies_meV": 14, "phonon_energy_below_which_half_of_the_resistivity_at_77K_lies_meV": 13}, "structure": {"cell": {"a": 5.281, "b": 3.985, "c": 7.669}, "sites": [["Ir", "4c", 0.0232, 0.25, 0.2], ["Ir", "4c", 0.1603, 0.25, 0.574], ["Si", "4c", 0.2063, 0.25, 0.8989]], "relaxed_in": "r²SCAN", "starting_structure": "a calculated one from the Materials Project"}, "ground_state": {"method": "r²SCAN", "program": "dft", "energy_above_hull_meV_per_atom": 75, "magnetic_order": "none"}, "notes_on_the_results": {"notes": ["In μΩ cm, the resistivity is 1207 times the transport coupling, λ_tr, over the square of the plasma energy in eV, times 0.96 for how fully 300 K excites the phonons, and times 0.97 for the rest: the current favours the states that scatter least, and the bands change within kT of the Fermi level. The rise with temperature and the value at 77 K are by Ziman's formula, which at 77 K lay 10 to 80% above the full Boltzmann equation in our tests.", "The wire is a square one along a, the best of three directions at right angles, whose walls scatter every electron diffusely. Wires in other directions may differ: in our two tests on cubic metals, they gave up to 7% more in NiAl, and about twice as much in ReO₃.", "The remaining notes are on the crystal's structure and ground state.", "Another structure of this formula, one from Alexandria in space group Fm-3m, lies 43 meV per atom below the crystal."]}, "run_times": {"this_property": ["r²SCAN single point, 2 runs (12 atoms): 7 s (48 k-points) and 25 s (560 k-points) on 4 vCPUs (Intel Xeon).", "r²SCAN relaxation (12 atoms, 240 k-points, 3 steps): 7 s on 16 vCPUs (AMD EPYC).", "r²SCAN DFPT electron–phonon coupling with its ground state, Boltzmann resistivity and Eliashberg equations (12 atoms, 216 k-points, 8-point q-mesh, 4,096-point fine k- and q-mesh): 70 min on 60 vCPUs (Intel Xeon).", "Together these used 70 vCPU-hours."]}}